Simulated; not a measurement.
{"formula": "Zr3C2", "space_group": "P-3m1", "property": "optical response and colour of a metal", "method": {"name": "r²SCAN", "program": "dft", "known_error": "In our tests on 21 metals, its reflectance near 633 nm missed the measured one by 4 percentage points in the median, but by 19 to 28 in copper, TiN and AuAl₂, and in an earlier test by 38 in VN."}, "notes": ["The spectrum is that of independent particles, without local fields or spin–orbit coupling. The free electrons' damping isn't calculated, but taken as 0.1 eV. The transitions between bands are smeared by 0.1 eV, and their lifetimes, which would smooth peaks and dips, are left out.", "A reflectance is a flat surface's at normal incidence, and the colour is that of its mirror reflection in daylight. They and ε are means over polarisations. The film is free-standing and has that mean ε, and the sunlight is AM1.5G. The sphere is far smaller than the wavelength, and a value for a range is a mean over photon energy. The dip is the lowest clear local minimum from 390 to 750 nm, and its place is only rough.", "These are the figures of the magnetic order that is given, and can change much with that order. The plasma energy and colour can be far off if the moments are false.", "The lowest plasmon is taken as the first energy at which ε₁ rises through zero with an ε₂ under 2, or under 5 if that zero is sharp. The strongest peak of energy loss can lie far higher. Over 8 eV ε₁ often grazes zero, so the plasmon can be many eV wide, and another zero could have counted. Its energy hasn't been tested against measurement."], "caution": "The crystal's structure or ground state is in some doubt; see the notes after the results.", "values": {"unscreened_plasma_energy_of_free_electrons_eV": 3.01, "least_unscreened_plasma_energy_over_polarisations_eV": 2.19, "polarisation_of_plasmon_and_onset": "across c", "lowest_plasmon_eV": 16.27, "interband_onset_eV": null, "reflectance_percent": {"450 nm": 38, "550 nm": 40, "633 nm": 46, "650 nm": 47}, "permittivity_at_633_nm": {"ε1": 1.3, "ε2": 14}, "dip_in_reflectance": {"wavelength_nm": 490, "reflectance_percent": 38}, "interband_ε2": {"0.5 eV": 64, "0.75 eV": 37, "1 eV": 20, "1.25 eV": 23, "1.5 eV": 21, "2 eV": 14, "3 eV": 13, "5 eV": 8.6}, "colour_CIELAB": {"L*": 70, "a*": 5, "b*": 3, "C*": 6}, "sunlight_absorbed_by_an_opaque_piece_percent": 50, "daylight_through_a_10_nm_film_percent": 36, "width_of_hyperbolic_range_eV": 0.0, "absorption_of_a_small_sphere_in_water_um2_per_um3": {"400 to 700 nm": 15, "700 to 1350 nm": 6.6}, "mean_interband_ε2_from_800_to_2500_nm": 31}, "structure": {"cell": {"a": 3.347, "c": 8.12}, "sites": [["Zr", "1a", 0, 0, 0], ["Zr", "2d", "1/3", "2/3", 0.3177], ["C", "2d", "1/3", "2/3", 0.8263]], "relaxed_in": "r²SCAN", "starting_structure": "a calculated one from the Alexandria database"}, "ground_state": {"method": "r²SCAN", "program": "dft", "energy_above_hull_meV_per_atom": 39, "magnetic_order": "antiferromagnetic"}, "notes_on_the_results": {"notes": ["The free electrons' plasma energy is 3.01 eV (3.3 across c and 2.2 along c). The plasmon is given for light polarised across c, where the crystal conducts best. That polarisation's ε₁ first rises through zero at 0.35 eV, but with an ε₂ of 56 that is too damped to count as a plasmon. The lowest zero that is sharp, or has little loss, is the plasmon at 16.27 eV.", "Up to 8 eV, the mean ε₂ of the transitions between bands has local peaks of 68 at 0.6 eV and 14 at 3.1 eV. For light polarised across c, the ε₂ of the transitions between bands is already over 1 at 0.3 eV, the lowest energy that is looked at, so no onset is given. A clear window, in which it stays under 1 just above the plasmon, is looked for only where the plasmon lies under 5 eV.", "At 633 nm, depending on the polarisation, it reflects 44% across c and 51% along c, a contrast of 7 points.", "The absorption of a small sphere of it in water has no strong, clear peak between 0.5 and 5 eV, but rises to 50 μm² per μm³ by 5 eV. The sphere's plasmon needs ε₁ near −3.5 and a small ε₂.", "From 0.56 eV to 1.36 eV, ε₁ is negative for one polarisation and positive for another, and that is the widest of several such stretches. But to count as hyperbolic it has to be larger in size than ε₂ in both, and no such range is 0.05 eV wide. Within that stretch it comes nearest at 0.88 eV, where ε is −15 + 27i across c and 12 + 22i along c.", "The remaining notes are on the crystal's structure and ground state.", "The crystal lies 39 meV per atom above another structure of this formula, one from OQMD in space group Fddd.", "Only some starts reach its moments, and DFT often gives such a metal moments that the real one lacks, so this one's may not be real."]}, "run_times": {"this_property": ["r²SCAN single point with independent-particle optics (5 atoms, 1,125 k-points, 63 bands, k·p interpolation between the k-points, spin-polarised): 75 s on 4 vCPUs (AMD EPYC)."]}}